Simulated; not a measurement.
{"formula": "Tl2SiS3", "space_group": "P-1", "property": "point defect", "of": {"defect": "interstitial H"}, "method": {"name": "DD-RSH-CAM supercell at one k-point, with the atoms held where r²SCAN+rVV10 left them after a search in PBEsol, and corrected for its size", "program": "VASP 6.6.1, with our DFT code for the band gap and the permittivities, and pydefect 0.10.1 for the correction", "known_error": "Hydrogen's levels were 0.13 eV from measured ones on average in eight semiconductors."}, "notes": ["Charges from +1 to −1 were calculated, in a supercell of 48 atoms whose images lie 10.7 Å apart. There, at one mean-value k-point, away from Γ, VASP relaxed twelve defect structures with PBEsol, and then, with r²SCAN+rVV10, the best at each charge that the defect held. A relaxation stops, often at its first step in the second functional, once it is predicted to gain under 4 meV more in the first or 8 meV in the second, and that gain is counted. One that runs out of steps may have up to 50 meV left. The size correction (after Kumagai and Oba) uses a static permittivity of 12 to 22 by axis.", "Only its likeliest places were calculated, so a lower one may have been missed. Only the nearest neighbours are listed, so longer bonds may be left out.", "The remaining notes are on the crystal's structure and ground state.", "The gap in r²SCAN+rVV10 is typically 20 to 30% too narrow, by our tests.", "With spin–orbit coupling a gap in r²SCAN+rVV10 is usually too narrow, so it needn't be nearer the real one than the gap without."], "caution": "The crystal's structure or ground state is in some doubt; see the notes after the results.", "structure": {"cell": {"a": 6.549, "b": 6.681, "c": 8.328, "alpha": 68.2, "beta": 90.86, "gamma": 68.52}, "sites": [["Tl", "2i", 0.0592, 0.1115, 0.1713], ["Tl", "2i", 0.3112, 0.2574, 0.6098], ["Si", "2i", 0.4538, 0.4318, 0.1789], ["S", "2i", 0.1277, 0.5076, 0.2269], ["S", "2i", 0.2996, 0.7474, 0.5977], ["S", "2i", 0.479, 0.7511, 0.9962]], "relaxed_in": "r²SCAN+rVV10", "starting_structure": "a calculated one from the Materials Project"}, "values": {"host_band_gap_eV": 2.92, "stable_charges": [1, -1], "transition_levels": [{"charges": "+1/-1", "above_valence_band_eV": 1.69, "below_conduction_band_eV": 1.23}]}, "ground_state": {"method": "r²SCAN+rVV10", "program": "our DFT code", "energy_above_hull_meV_per_atom": 0, "magnetic_order": "none"}, "notes_on_the_results": {"notes": ["VASP then ran DD-RSH-CAM on three of the defect's structures and on the perfect cell, with the atoms held. Those are the states that were stable in r²SCAN or might become so, and the hybrid hasn't tested any other charge. The valence-band top is the perfect cell's highest level, moved by r²SCAN's step from its k-point to the true top, and the gap of 2.9 eV is DD-RSH-CAM's by our DFT code. These values leave out spin–orbit coupling, which narrows the ground state's gap by 0.13 eV. DD-RSH-CAM's share of exact exchange falls from 100% at short range to 16% at long range, which is the inverse of the crystal's electronic permittivity, and is half way between at 0.4 Å.", "As the Fermi level rises through the gap, the defect's charge goes from +1 to −1. (+1/−1) lies 1.69 eV above the valence-band top and 1.23 eV below the conduction-band bottom. It takes more than one electron at once (negative U), and there the charge 0 lies 1.21 eV higher by a hydrogen-like estimate.", "Counting from the valence-band top, the study from r²SCAN+rVV10's energies, in HSE06's gap of 2.6 eV, has (+1/−1) at 1.36 eV. That puts (+1/−1) 1.28 eV below HSE06's conduction-band bottom.", "At a charge of +1, it has 1 S at 1.38 Å. At a charge of −1, it has 1 Si at 1.47 Å, and one Si atom has moved 1.0 Å towards it.", "The remaining notes are on the crystal's structure and ground state.", "Learned potentials relaxed some other structures of this formula and put them higher, and DFT didn't calculate them, so one may still be lower."]}, "run_times": {"this_property": ["Our DFT code, r²SCAN DFPT permittivity and Born charges with their ground state (12 atoms, 48 k-points, further k-points of its own for the field's response): 36 s on 16 vCPUs (AMD EPYC).", "Our DFT code, RPA@r²SCAN dielectric matrix at one q-point with its ground state (12 atoms, 4 k-points, 1,293 empty bands, 150 eV screening cutoff): 40 s on 16 vCPUs (AMD EPYC).", "Our DFT code, DD-RSH-CAM single point (12 atoms, 36 k-points): 63 s on 16 vCPUs (AMD EPYC).", "Our DFT code, DD-RSH-CAM's screened stand-in single point with band energies (12 atoms, 36 k-points, bands at 4 k-points): 1.9 min on 16 vCPUs (AMD EPYC).", "Our DFT code, r²SCAN single point (12 atoms, 36 k-points): 9 s on 4 vCPUs (AMD EPYC).", "Our DFT code, r²SCAN single point (12 atoms, 120 k-points): 8 s on 16 vCPUs (AMD EPYC).", "Our DFT code, r²SCAN single point with band energies, 2 runs (12 atoms, 36 k-points): 6 s (bands at 53 k-points) and 10 s (bands at 102 k-points) on 16 vCPUs (AMD EPYC).", "Our DFT code, r²SCAN single point with band energies, 2 runs (12 atoms, 36 k-points): 12 s (bands at 15 k-points) and 16 s (bands at 30 k-points) on 4 vCPUs (AMD EPYC).", "Our DFT code, HSE06 single point with band energies (12 atoms, 36 k-points, bands at 4 k-points): 2.4 min on 16 vCPUs (AMD EPYC).", "Our DFT code, r²SCAN single point with band energies (12 atoms, 60 k-points, bands at 4 k-points): 11 s on 4 vCPUs (AMD EPYC).", "Our DFT code, r²SCAN DFPT Γ-point phonons, permittivity and Born charges with their ground state (12 atoms, 48 k-points, further k-points of its own for the field's response): 44 s on 16 vCPUs (AMD EPYC).", "Our DFT code, r²SCAN DFPT Γ-point phonons with their ground state (12 atoms, 210 k-points): 83 s on 16 vCPUs (AMD EPYC).", "pydefect, finite-size charge corrections, 14 runs: 2 to 3 s each on 4 vCPUs (AMD EPYC), summing to 34 s.", "Its runs, timed or not, include those on the perfect crystal, and the semilocal search for the defect's structures."]}}